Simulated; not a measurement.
{"material": "amorphous SiO₂/largely crystalline HfO₂ with an oxide layer of 75% Li and 25% Ta", "family": "dipole layers between amorphous silica and largely crystalline hafnia", "design": {"dopant": "Ta", "codopant": "Li", "share": 75}, "added_cations_1e14_per_cm2": {"Li": 5.44, "Ta": 1.81}, "method": "Learned potentials made this structure. NEP89 quenched the two films, and PET-MAD relaxed them, and then, with every mass set to 25 u, melted the middle of the stack at 5000 K, held it at 3200 K for 4.5 ps, cooled it to 1400 K in 9 ps and then to 100 K, and relaxed it. r²SCAN at 500 eV (PAW, Γ point, dipole correction) then relaxed it for up to 12 steps, towards 0.12 eV/Å. Atoms tagged 0 stayed where the potentials put them, and those tagged 2 moved as one body. The undoped stacks' and crystalline oxides' values were calculated beforehand in the DFT code, with the same PAW files. A threshold shift is the vacuum step of a blank, which is the same stack with a layer of HfO₂, less this stack's.", "check_against_measurements": "This method missed its check: for six elements, differences between mean shifts were 0.32 V off, where 0.25 was allowed and predicting no change gives 0.44. That supports a large change's direction, and not its size. The other quantities are unchecked. No measured shift was compared for Li.", "limits": "There is no silicon channel, gate metal or fixed charge, and the layer was put at the interface by hand. The potentials have no explicit long-range electrostatics. PET-MAD's energies favour large dipoles more than r²SCAN's do, so it probably exaggerates differences between layers. The slab's free faces can set its gap. The melt's height is fixed by an assumed volume for each oxide, which the added thickness mostly repeats.", "note": "This is one small glass. Its step scatters from glass to glass by 0.6 to 1.2 V, depending on the layer, so only the mean of many is a prediction. A state's shares are as the DFT code divides it among the atoms, and another division would give other shares.", "zero_of_the_shifts": "The blank only adds HfO₂ to HfO₂, which should shift nothing, yet its vacuum step lies 0.26 ± 0.05 V from that of the stack with no layer, for an unknown cause. So the zero of these shifts is unsure by about that much, and those from the blank were mostly more negative than the measured ones.", "threshold_shift_of_all_cells_V": {"mean": -0.899, "standard_error": 0.077, "cells": 127, "mean_from_the_stack_with_no_layer": -0.644}, "r2SCAN": {"vacuum_step_hafnia_less_silica_eV": -1.365, "slab_gap_eV": 3.76, "highest_filled_state_shares": {"Si": 0.0, "O": 0.95, "Hf": 0.05, "Ta": 0.0, "Li": 0.0}, "lowest_empty_state_shares": {"Si": 0.02, "O": 0.36, "Hf": 0.08, "Ta": 0.54, "Li": 0.01}, "threshold_shift_V": -0.94, "largest_force_left_eV_per_angstrom": 0.919, "dopants": {"Li": {"effective_coordination_number": 2.49, "oxygen_bond_angstrom": 1.92, "share_of_its_oxygens_on_Si": 0.58, "share_of_its_oxygens_on_Hf": 0.5}, "Ta": {"effective_coordination_number": 5.16, "oxygen_bond_angstrom": 1.954, "share_of_its_oxygens_on_Si": 0.55, "share_of_its_oxygens_on_Hf": 0.64}}, "Si_O_Si_bridges": 39, "oxygens_on_one_Si": 18, "O_O_bonds": 0}, "structure_from_the_learned_potentials": {"cell_angstrom": [10.5, 10.5, 28.0], "elements": "Si O Si Si Si O O Si O O Si O O O O O Si O Si O O O O Si O Si Si O O O O Si O O O Si Si Si O O O Si Si Si Si O Si O O O O O O Si O O Si O O O O O O O O O Si O O Si O O Hf Hf O O O O Hf O Hf O O O O O O O Hf O O O O Hf Hf O O O Hf Hf O O Hf Hf O O O Hf O O O O O O O Hf Hf O Hf O O O O O O O O Hf O Hf O Hf Hf O O Hf O Hf O Hf O Hf Hf O O Ta O O O O Li O O Li Li Ta Li O Li Li", "tags": "0001010000011000011101010110001101000011101101101010110000110100111010112122212111221112112122221221222122112211222122111122111212112112212211111111111111111111", "positions_angstrom": [[4.517, 4.554, 6.1], [3.075, 4.313, 6.794], [4.161, 9.939, 6.118], [8.213, 6.916, 11.77], [8.043, 7.101, 6.183], [4.311, 0.354, 10.082], [4.951, 3.144, 5.444], [3.866, 0.668, 8.598], [1.1, 3.578, 8.46], [8.564, 9.489, 8.549], [5.426, 1.963, 6.461], [10.037, 3.518, 15.295], [7.737, 10.39, 10.942], [9.339, 2.092, 8.189], [1.422, 2.11, 6.353], [8.844, 5.83, 5.587], [1.598, 0.598, 6.934], [6.007, 1.979, 12.206], [4.906, 3.122, 12.308], [8.261, 7.981, 13.029], [9.036, 8.365, 6.245], [6.684, 6.356, 11.84], [6.899, 2.22, 7.026], [8.904, 4.698, 15.497], [2.257, 0.732, 8.412], [5.316, 5.917, 11.065], [8.716, 9.416, 10.166], [7.51, 6.721, 7.681], [4.508, 1.939, 7.815], [8.569, 0.456, 6.292], [2.133, 8.635, 11.328], [1.025, 9.898, 11.524], [5.689, 4.797, 7.207], [3.367, 2.667, 11.95], [2.621, 10.382, 5.898], [6.006, 6.187, 7.98], [9.541, 4.578, 6.302], [8.461, 1.982, 6.807], [3.943, 6.801, 11.41], [5.644, 6.205, 9.52], [10.313, 9.681, 10.513], [9.264, 9.726, 7.082], [1.866, 2.334, 12.36], [2.325, 6.985, 11.839], [1.624, 3.633, 6.908], [0.615, 9.657, 13.069], [10.395, 10.11, 14.394], [5.227, 0.574, 5.646], [8.483, 7.807, 10.47], [0.638, 4.596, 6.043], [0.945, 3.775, 12.314], [5.017, 7.252, 7.259], [1.428, 0.999, 11.493], [5.248, 6.786, 15.902], [9.304, 4.631, 7.936], [4.519, 5.859, 5.109], [5.155, 7.275, 5.632], [0.322, 10.137, 7.126], [4.869, 3.818, 13.794], [5.112, 4.353, 11.252], [6.736, 7.377, 5.248], [9.089, 6.028, 14.657], [4.384, 8.617, 5.211], [4.37, 9.854, 7.757], [9.381, 5.757, 11.926], [9.9, 3.843, 10.358], [0.159, 4.898, 11.351], [8.979, 3.137, 5.786], [2.003, 6.649, 13.362], [10.008, 3.449, 8.821], [1.757, 1.99, 13.932], [6.817, 1.512, 15.645], [3.683, 2.822, 21.37], [1.825, 6.493, 18.638], [8.926, 1.411, 20.885], [3.685, 1.45, 22.845], [1.935, 3.94, 21.068], [1.743, 8.084, 16.978], [0.184, 2.826, 21.366], [7.248, 2.513, 19.313], [5.608, 1.47, 18.784], [7.474, 7.988, 19.242], [5.431, 1.412, 20.884], [3.68, 6.71, 22.816], [7.156, 5.346, 18.925], [0.074, 7.88, 18.999], [9.101, 2.573, 17.366], [1.938, 9.197, 21.056], [5.298, 5.095, 18.4], [9.076, 5.145, 17.047], [7.183, 4.27, 22.889], [3.452, 5.35, 18.936], [3.68, 4.268, 22.891], [0.186, 8.08, 21.337], [5.431, 5.418, 22.454], [8.932, 3.937, 21.074], [5.42, 3.18, 17.618], [3.689, 9.506, 22.875], [8.936, 0.156, 22.462], [8.921, 1.231, 18.85], [5.431, 3.938, 21.078], [0.185, 4.27, 22.883], [7.186, 8.077, 21.341], [2.388, 1.411, 15.699], [0.182, 6.71, 22.808], [5.429, 6.665, 20.862], [3.699, 2.1, 19.263], [7.064, 9.082, 17.651], [5.44, 9.195, 21.059], [1.935, 6.67, 20.858], [1.727, 2.563, 17.132], [9.273, 0.789, 14.167], [7.18, 1.452, 22.846], [0.187, 9.508, 22.875], [0.185, 1.451, 22.836], [8.783, 6.42, 18.769], [3.687, 8.078, 21.338], [7.18, 6.71, 22.817], [5.548, 3.241, 15.528], [3.351, 8.066, 19.111], [8.718, 7.804, 17.043], [4.006, 7.766, 15.554], [8.927, 6.666, 20.859], [7.19, 9.507, 22.88], [1.504, 5.402, 16.903], [4.945, 5.222, 16.306], [0.201, 0.058, 18.633], [1.935, 5.418, 22.447], [8.79, 0.143, 16.884], [7.18, 2.824, 21.372], [0.249, 2.592, 19.246], [3.685, 8.835, 17.389], [8.933, 5.418, 22.449], [2.715, 0.132, 17.39], [7.246, 0.096, 18.955], [5.438, 0.156, 22.463], [1.939, 1.414, 20.883], [0.261, 4.018, 17.571], [8.935, 9.195, 21.057], [1.938, 0.156, 22.46], [6.505, 6.65, 14.918], [1.866, 1.342, 18.827], [10.489, 9.045, 17.276], [7.602, 3.74, 15.252], [0.862, 0.02, 15.632], [8.622, 1.806, 15.704], [5.595, 7.41, 17.41], [1.318, 5.99, 10.932], [6.974, 9.119, 15.517], [4.3, 1.626, 15.437], [1.284, 4.946, 13.977], [5.267, 10.189, 17.51], [9.835, 8.767, 15.108], [7.646, 1.071, 12.332], [3.879, 9.089, 10.434], [8.118, 7.748, 14.872], [5.986, 0.735, 10.734], [0.129, 5.315, 19.093], [2.212, 7.182, 15.166], [5.634, 0.119, 15.508]]}, "structure_after_r2SCAN": {"cell_angstrom": [10.5, 10.5, 28.0], "elements": "Si O Si Si Si O O Si O O Si O O O O O Si O Si O O O O Si O Si Si O O O O Si O O O Si Si Si O O O Si Si Si Si O Si O O O O O O Si O O Si O O O O O O O O O Si O O Si O O Hf Hf O O O O Hf O Hf O O O O O O O Hf O O O O Hf Hf O O O Hf Hf O O Hf Hf O O O Hf O O O O O O O Hf Hf O Hf O O O O O O O O Hf O Hf O Hf Hf O O Hf O Hf O Hf O Hf Hf O O Ta O O O O Li O O Li Li Ta Li O Li Li", "tags": "0001010000011000011101010110001101000011101101101010110000110100111010112122212111221112112122221221222122112211222122111122111212112112212211111111111111111111", "positions_angstrom": [[4.517, 4.554, 6.1], [3.075, 4.313, 6.794], [4.161, 9.939, 6.118], [8.215, 6.983, 11.9], [8.043, 7.101, 6.183], [4.281, 0.352, 10.092], [4.951, 3.144, 5.444], [3.866, 0.668, 8.598], [1.1, 3.578, 8.46], [8.564, 9.489, 8.549], [5.426, 1.963, 6.461], [9.922, 3.196, 15.643], [7.764, 10.542, 10.882], [9.339, 2.092, 8.189], [1.422, 2.11, 6.353], [8.844, 5.83, 5.587], [1.598, 0.598, 6.934], [5.981, 2.082, 12.071], [4.832, 3.117, 12.437], [8.139, 7.82, 13.324], [9.036, 8.365, 6.245], [6.668, 6.477, 11.793], [6.899, 2.22, 7.026], [8.828, 4.439, 15.772], [2.257, 0.732, 8.412], [5.282, 5.989, 11.089], [8.762, 9.54, 10.167], [7.51, 6.721, 7.681], [4.508, 1.939, 7.815], [8.569, 0.456, 6.292], [2.047, 8.651, 11.432], [0.87, 9.841, 11.645], [5.689, 4.797, 7.207], [3.296, 2.646, 12.044], [2.621, 10.382, 5.898], [6.006, 6.187, 7.98], [9.541, 4.578, 6.302], [8.461, 1.982, 6.807], [3.925, 6.943, 11.326], [5.621, 6.07, 9.52], [10.368, 9.898, 10.391], [9.264, 9.726, 7.082], [1.836, 2.341, 12.631], [2.326, 7.011, 11.854], [1.624, 3.633, 6.908], [0.055, 9.236, 12.924], [10.464, 9.752, 14.468], [5.227, 0.574, 5.646], [8.597, 7.983, 10.711], [0.638, 4.596, 6.043], [0.885, 3.76, 12.438], [5.017, 7.252, 7.259], [1.346, 0.886, 12.006], [5.139, 6.398, 16.179], [9.304, 4.631, 7.936], [4.519, 5.859, 5.109], [5.155, 7.275, 5.632], [0.322, 10.137, 7.126], [4.825, 3.478, 14.04], [4.945, 4.525, 11.594], [6.736, 7.377, 5.248], [8.98, 5.767, 14.898], [4.384, 8.617, 5.211], [4.37, 9.854, 7.757], [9.342, 5.768, 11.986], [9.92, 3.848, 10.375], [0.122, 4.88, 11.441], [8.979, 3.137, 5.786], [2.146, 6.65, 13.388], [10.008, 3.449, 8.821], [1.902, 2.266, 14.251], [6.861, 1.198, 15.78], [3.572, 2.338, 21.693], [1.754, 6.009, 18.981], [8.815, 0.927, 21.208], [3.574, 0.966, 23.168], [1.825, 3.456, 21.391], [1.57, 7.661, 17.232], [0.073, 2.342, 21.688], [7.111, 2.048, 19.666], [5.493, 1.05, 19.068], [7.336, 7.505, 19.588], [5.32, 0.928, 21.207], [3.57, 6.226, 23.138], [7.087, 4.887, 19.167], [-0.033, 7.424, 19.336], [8.789, 2.388, 17.742], [1.827, 8.713, 21.379], [5.219, 4.683, 18.655], [9.087, 4.928, 17.296], [7.072, 3.787, 23.212], [3.414, 4.926, 19.292], [3.569, 3.784, 23.213], [0.075, 7.596, 21.659], [5.32, 4.934, 22.777], [8.821, 3.453, 21.396], [5.347, 2.752, 17.878], [3.578, 9.022, 23.197], [8.825, -0.328, 22.785], [8.866, 0.92, 19.113], [5.32, 3.454, 21.401], [0.074, 3.786, 23.206], [7.075, 7.593, 21.664], [2.327, 1.123, 15.839], [0.072, 6.226, 23.131], [5.318, 6.181, 21.185], [3.588, 1.632, 19.544], [6.807, 8.526, 18.012], [5.33, 8.711, 21.382], [1.824, 6.186, 21.181], [1.477, 2.056, 17.373], [9.525, 0.599, 14.502], [7.07, 0.968, 23.169], [0.076, 9.024, 23.197], [0.074, 0.967, 23.158], [8.705, 5.989, 19.091], [3.576, 7.594, 21.661], [7.07, 6.226, 23.14], [5.532, 2.862, 15.773], [3.2, 7.648, 19.398], [8.626, 7.53, 17.385], [3.922, 7.414, 15.836], [8.816, 6.182, 21.182], [7.079, 9.023, 23.203], [1.508, 4.891, 17.346], [4.884, 4.818, 16.533], [0.103, -0.409, 19.121], [1.824, 4.934, 22.77], [9.211, 0.038, 17.062], [7.07, 2.34, 21.694], [0.136, 2.16, 19.542], [3.463, 8.438, 17.668], [8.822, 4.934, 22.772], [2.46, -0.304, 17.609], [7.256, -0.302, 18.974], [5.327, -0.328, 22.786], [1.828, 0.93, 21.206], [0.144, 3.608, 17.881], [8.825, 8.711, 21.38], [1.828, -0.328, 22.783], [6.464, 6.446, 15.27], [1.749, 0.904, 19.092], [10.389, 8.649, 17.706], [7.495, 3.555, 15.529], [1.42, -0.494, 15.116], [8.681, 1.552, 15.987], [5.406, 6.928, 17.748], [1.297, 5.973, 11.03], [6.973, 8.855, 15.936], [4.259, 1.228, 15.747], [1.885, 4.824, 13.956], [5.062, 9.747, 17.892], [9.859, 8.545, 15.403], [7.639, 1.34, 12.138], [3.782, 9.13, 10.537], [8.112, 7.52, 15.163], [5.952, 0.786, 10.697], [0.012, 4.862, 19.447], [2.171, 7.562, 15.014], [5.641, -0.209, 15.853]]}, "run_times": ["melt and quench of 2 cells with the learned potential PET-MAD, 64 runs (160 atoms): 2,686 to 5,239 s each on 4 vCPUs (AMD EPYC, Intel Xeon).", "r²SCAN relaxation, 127 runs (160 atoms): 99 to 911 s each on 16 vCPUs (AMD EPYC, Intel Xeon).", "HSE06 single point, 3 runs (160 atoms): 622 to 738 s each on 16 vCPUs (Intel Xeon)."]}